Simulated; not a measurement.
{"material": "amorphous SiO₂/largely crystalline HfO₂ with an oxide layer of 50% Ca and 50% Sn", "family": "dipole layers between amorphous silica and largely crystalline hafnia", "design": {"dopant": "Sn", "codopant": "Ca", "share": 50}, "added_cations_1e14_per_cm2": {"Ca": 3.63, "Sn": 3.63}, "method": "Learned potentials made this structure. NEP89 quenched the two films, and PET-MAD relaxed them, and then, with every mass set to 25 u, melted the middle of the stack at 5000 K, held it at 3200 K for 4.5 ps, cooled it to 1400 K in 9 ps and then to 100 K, and relaxed it. r²SCAN at 500 eV (PAW, Γ point, dipole correction) then relaxed it for up to 12 steps, towards 0.12 eV/Å. Atoms tagged 0 stayed where the potentials put them, and those tagged 2 moved as one body. The undoped stacks' and crystalline oxides' values were calculated beforehand in the DFT code, with the same PAW files. A threshold shift is the vacuum step of a blank, which is the same stack with a layer of HfO₂, less this stack's.", "check_against_measurements": "This method missed its check: for six elements, differences between mean shifts were 0.32 V off, where 0.25 was allowed and predicting no change gives 0.44. That supports a large change's direction, and not its size. The other quantities are unchecked. No measured shift was compared for Ca. No measured shift was compared for Sn.", "limits": "There is no silicon channel, gate metal or fixed charge, and the layer was put at the interface by hand. The potentials have no explicit long-range electrostatics. PET-MAD's energies favour large dipoles more than r²SCAN's do, so it probably exaggerates differences between layers. The slab's free faces can set its gap. The melt's height is fixed by an assumed volume for each oxide, which the added thickness mostly repeats.", "note": "This is one small glass. Its step scatters from glass to glass by 0.6 to 1.2 V, depending on the layer, so only the mean of many is a prediction. A state's shares are as the DFT code divides it among the atoms, and another division would give other shares.", "zero_of_the_shifts": "The blank only adds HfO₂ to HfO₂, which should shift nothing, yet its vacuum step lies 0.26 ± 0.05 V from that of the stack with no layer, for an unknown cause. So the zero of these shifts is unsure by about that much, and those from the blank were mostly more negative than the measured ones.", "threshold_shift_of_all_cells_V": {"mean": -0.522, "standard_error": 0.074, "cells": 123, "mean_from_the_stack_with_no_layer": -0.273}, "r2SCAN": {"vacuum_step_hafnia_less_silica_eV": -0.91, "slab_gap_eV": 2.696, "highest_filled_state_shares": {"O": 0.94, "Si": 0.0, "Hf": 0.05, "Ca": 0.0, "Sn": 0.0}, "lowest_empty_state_shares": {"O": 0.57, "Si": 0.02, "Hf": 0.02, "Ca": 0.02, "Sn": 0.37}, "threshold_shift_V": -0.145, "largest_force_left_eV_per_angstrom": 0.082, "dopants": {"Ca": {"effective_coordination_number": 5.16, "oxygen_bond_angstrom": 2.382, "share_of_its_oxygens_on_Si": 0.37, "share_of_its_oxygens_on_Hf": 0.68}, "Sn": {"effective_coordination_number": 4.31, "oxygen_bond_angstrom": 1.976, "share_of_its_oxygens_on_Si": 0.31, "share_of_its_oxygens_on_Hf": 0.5}}, "Si_O_Si_bridges": 42, "oxygens_on_one_Si": 12, "O_O_bonds": 0}, "structure_from_the_learned_potentials": {"cell_angstrom": [10.5, 10.5, 29.0], "elements": "O Si O O O Si Si Si Si O O Si O O Si O O Si O O O Si O O O O O Si Si Si O O O O O Si O Si O Si O O O Si Si O O O Si Si O O Si O Si O O O O O O Si O O Si O O O O O O Si Hf O O Hf O Hf O Hf O O Hf O Hf O O O O O Hf Hf Hf O O Hf O O O Hf O Hf O Hf O O O O Hf Hf Hf Hf O Hf O O O Hf O O O O O Hf O Hf O O O O Hf O O O O Hf O O O O O Hf O O O O Ca Sn O O O O O O O Ca Sn O O O Sn Ca Sn Ca", "tags": "00010110100001111010110111100011010001011100000110011110100001100101011122221121112222111111222122112222111122111222211221212211111221112122221111111111111111111111", "positions_angstrom": [[9.705, 2.914, 5.33], [5.353, 4.503, 6.74], [2.316, 9.972, 5.854], [5.169, 4.128, 10.675], [0.91, 6.389, 7.67], [8.078, 10.017, 17.126], [3.042, 1.337, 10.91], [0.956, 6.766, 6.071], [0.018, 6.434, 11.203], [6.154, 0.969, 7.936], [7.594, 1.298, 5.768], [10.492, 2.656, 8.48], [0.578, 3.699, 7.384], [5.585, 10.114, 10.06], [4.272, 5.03, 13.604], [9.166, 6.549, 10.33], [2.166, 0.036, 10.384], [9.18, 1.547, 6.106], [8.526, 8.368, 14.151], [6.654, 5.392, 6.361], [2.592, 2.883, 11.119], [9.993, 8.611, 13.54], [1.204, 1.643, 8.858], [0.013, 7.432, 12.49], [7.837, 0.393, 11.457], [0.56, 8.588, 14.78], [6.894, 0.272, 16.319], [7.882, 5.614, 7.367], [3.874, 9.891, 6.391], [2.011, 6.292, 8.856], [7.943, 10.4, 18.696], [6.541, 6.257, 10.117], [5.508, 2.968, 6.224], [0.035, 4.863, 11.752], [10.183, 0.298, 5.757], [0.75, 9.684, 6.32], [4.953, 0.424, 5.688], [7.841, 7.156, 9.656], [9.308, 1.839, 7.705], [3.481, 4.241, 10.803], [10.071, 0.003, 10.162], [5.461, 3.913, 13.731], [0.666, 5.363, 5.248], [6.073, 1.426, 6.37], [3.725, 6.947, 6.553], [9.153, 5.271, 6.522], [5.13, 4.514, 8.362], [2.652, 4.933, 9.578], [9.647, 3.547, 11.298], [10.303, 4.247, 6.063], [4.221, 5.457, 6.096], [9.901, 3.431, 9.725], [0.94, 0.108, 9.301], [9.96, 2.047, 11.917], [6.209, 4.765, 9.536], [3.804, 10.355, 7.955], [7.642, 5.995, 13.614], [2.442, 7.147, 5.617], [4.506, 8.368, 6.316], [0.769, 9.697, 7.953], [0.193, 8.203, 5.854], [6.803, 9.681, 11.027], [3.233, 9.552, 15.0], [7.91, 7.113, 8.017], [4.909, 0.551, 8.905], [1.237, 6.888, 10.192], [7.689, 4.542, 8.588], [4.179, 1.659, 9.785], [3.37, 6.848, 8.15], [3.494, 0.829, 12.381], [7.936, 8.367, 17.357], [9.463, 0.506, 11.588], [0.92, 6.647, 23.314], [0.912, 2.645, 21.746], [0.92, 5.17, 21.93], [4.418, 1.393, 23.326], [9.714, 9.134, 20.166], [6.616, 7.634, 13.79], [2.67, 5.496, 23.746], [1.028, 1.642, 19.708], [4.051, 10.42, 17.523], [3.113, 1.282, 19.752], [6.168, 4.056, 22.22], [6.17, 0.245, 23.752], [0.917, 1.39, 23.325], [7.916, 10.424, 21.931], [9.632, 1.372, 20.133], [0.734, 2.97, 18.348], [1.953, 6.549, 19.515], [5.685, 1.301, 19.533], [0.56, 5.005, 18.916], [4.425, 10.182, 19.41], [7.919, 6.646, 23.316], [4.415, 7.894, 21.738], [0.918, 10.425, 21.924], [7.742, 1.719, 19.764], [2.667, 2.687, 23.7], [7.914, 2.646, 21.74], [9.95, 6.927, 18.951], [7.957, 8.366, 19.558], [6.171, 7.936, 23.694], [7.918, 1.395, 23.324], [4.419, 10.421, 21.937], [2.668, 4.055, 22.224], [7.881, 2.725, 18.062], [6.256, 8.938, 12.351], [2.788, 8.992, 20.126], [1.463, 5.231, 17.06], [6.168, 9.308, 22.222], [9.668, 9.311, 22.21], [5.803, 6.846, 17.359], [7.842, 4.744, 18.743], [4.063, 6.582, 16.417], [4.419, 6.641, 23.321], [2.662, 7.939, 23.691], [9.661, 2.691, 23.702], [7.914, 7.896, 21.731], [0.898, 8.365, 19.313], [1.021, 10.463, 18.451], [9.67, 5.501, 23.744], [4.418, 5.17, 21.931], [6.216, 9.242, 20.193], [9.669, 7.942, 23.681], [3.839, 6.875, 19.897], [4.415, 2.642, 21.741], [2.667, 9.307, 22.216], [9.433, 4.909, 17.48], [1.438, 1.219, 15.345], [9.464, 4.322, 20.061], [7.029, 6.6, 19.145], [4.36, 2.983, 19.517], [9.67, 0.247, 23.742], [6.169, 5.495, 23.744], [6.32, 3.776, 20.04], [4.688, 8.088, 18.616], [0.958, 10.03, 16.473], [2.664, 0.244, 23.745], [2.63, 3.936, 20.115], [7.918, 5.174, 21.928], [0.921, 7.896, 21.727], [6.165, 2.687, 23.695], [9.667, 4.058, 22.225], [10.044, 10.052, 12.761], [8.142, 3.088, 14.931], [3.204, 4.689, 14.792], [4.471, 5.437, 18.694], [6.259, 2.724, 16.25], [3.018, 0.937, 14.246], [4.222, 3.113, 17.458], [5.913, 8.232, 15.632], [3.389, 5.032, 12.221], [9.507, 10.448, 16.479], [8.072, 3.808, 11.62], [6.669, 5.102, 17.0], [1.144, 8.208, 17.271], [2.7, 7.368, 14.863], [3.353, 4.791, 16.865], [4.815, 6.566, 13.707], [4.806, 1.291, 14.987], [7.706, 8.66, 10.154], [7.415, 4.088, 13.458], [9.759, 2.841, 16.56], [5.052, 10.026, 15.929], [9.798, 6.978, 16.603]]}, "structure_after_r2SCAN": {"cell_angstrom": [10.5, 10.5, 29.0], "elements": "O Si O O O Si Si Si Si O O Si O O Si O O Si O O O Si O O O O O Si Si Si O O O O O Si O Si O Si O O O Si Si O O O Si Si O O Si O Si O O O O O O Si O O Si O O O O O O Si Hf O O Hf O Hf O Hf O O Hf O Hf O O O O O Hf Hf Hf O O Hf O O O Hf O Hf O Hf O O O O Hf Hf Hf Hf O Hf O O O Hf O O O O O Hf O Hf O O O O Hf O O O O Hf O O O O O Hf O O O O Ca Sn O O O O O O O Ca Sn O O O Sn Ca Sn Ca", "tags": "00010110100001111010110111100011010001011100000110011110100001100101011122221121112222111111222122112222111122111222211221212211111221112122221111111111111111111111", "positions_angstrom": [[9.705, 2.914, 5.33], [5.353, 4.503, 6.74], [2.316, 9.972, 5.854], [5.184, 4.137, 10.672], [0.91, 6.389, 7.67], [8.255, 10.435, 16.948], [3.08, 1.375, 10.868], [0.956, 6.766, 6.071], [0.008, 6.49, 11.202], [6.154, 0.969, 7.936], [7.594, 1.298, 5.768], [10.492, 2.656, 8.48], [0.578, 3.699, 7.384], [5.531, 10.117, 10.064], [4.245, 5.29, 13.516], [9.171, 6.618, 10.316], [2.191, 0.063, 10.372], [9.18, 1.547, 6.106], [8.637, 8.314, 14.235], [6.654, 5.392, 6.361], [2.642, 2.92, 11.16], [10.022, 8.706, 13.502], [1.204, 1.643, 8.858], [0.05, 7.522, 12.46], [7.81, 0.551, 11.267], [0.649, 8.854, 14.664], [7.054, 0.604, 16.098], [7.882, 5.614, 7.367], [3.874, 9.891, 6.391], [2.011, 6.292, 8.856], [8.052, 10.841, 18.509], [6.532, 6.278, 10.085], [5.508, 2.968, 6.224], [-0.028, 4.922, 11.765], [10.183, 0.298, 5.757], [0.75, 9.684, 6.32], [4.953, 0.424, 5.688], [7.828, 7.189, 9.65], [9.308, 1.839, 7.705], [3.497, 4.288, 10.782], [10.087, 0.033, 10.144], [5.42, 4.162, 13.687], [0.666, 5.363, 5.248], [6.073, 1.426, 6.37], [3.725, 6.947, 6.553], [9.153, 5.271, 6.522], [5.13, 4.514, 8.362], [2.642, 4.914, 9.538], [9.615, 3.61, 11.251], [10.303, 4.247, 6.063], [4.221, 5.457, 6.096], [9.947, 3.496, 9.695], [0.958, 0.11, 9.298], [9.939, 2.118, 11.873], [6.224, 4.77, 9.53], [3.804, 10.355, 7.955], [7.588, 6.178, 13.13], [2.442, 7.147, 5.617], [4.506, 8.368, 6.316], [0.769, 9.697, 7.953], [0.193, 8.203, 5.854], [6.821, 9.783, 10.966], [3.345, 9.881, 14.95], [7.91, 7.113, 8.017], [4.909, 0.551, 8.905], [1.248, 6.887, 10.192], [7.689, 4.542, 8.588], [4.172, 1.709, 9.708], [3.37, 6.848, 8.15], [3.614, 0.831, 12.29], [8.173, 8.804, 17.196], [9.422, 0.598, 11.518], [1.032, 7.097, 23.121], [1.024, 3.094, 21.553], [1.032, 5.62, 21.737], [4.53, 1.843, 23.134], [9.82, 9.576, 19.973], [6.666, 7.779, 13.706], [2.781, 5.946, 23.554], [1.196, 2.174, 19.505], [4.266, 10.918, 17.329], [3.251, 1.708, 19.571], [6.279, 4.506, 22.027], [6.282, 0.694, 23.56], [1.028, 1.84, 23.133], [8.028, 10.873, 21.739], [9.8, 1.825, 19.92], [0.862, 3.434, 18.082], [2.08, 6.981, 19.367], [5.815, 1.76, 19.347], [0.666, 5.47, 18.742], [4.562, 10.635, 19.214], [8.03, 7.096, 23.124], [4.526, 8.343, 21.546], [1.03, 10.875, 21.732], [7.906, 2.129, 19.589], [2.778, 3.136, 23.508], [8.025, 3.096, 21.548], [10.102, 7.348, 18.79], [8.072, 8.799, 19.362], [6.282, 8.386, 23.501], [8.029, 1.844, 23.132], [4.531, 10.871, 21.745], [2.78, 4.504, 22.032], [8.007, 3.133, 17.886], [6.357, 9.152, 12.372], [2.922, 9.426, 19.933], [1.533, 5.765, 16.886], [6.28, 9.758, 22.029], [9.779, 9.76, 22.018], [5.856, 7.164, 17.217], [7.954, 5.153, 18.552], [4.145, 6.882, 16.256], [4.53, 7.09, 23.129], [2.774, 8.389, 23.499], [9.772, 3.14, 23.51], [8.025, 8.346, 21.539], [1.021, 8.806, 19.162], [1.183, 10.935, 18.286], [9.781, 5.951, 23.551], [4.529, 5.62, 21.738], [6.327, 9.673, 19.998], [9.78, 8.391, 23.489], [3.952, 7.35, 19.724], [4.526, 3.092, 21.548], [2.778, 9.757, 22.024], [9.521, 5.341, 17.291], [1.589, 1.597, 15.147], [9.581, 4.744, 19.871], [7.158, 7.02, 18.936], [4.492, 3.419, 19.355], [9.781, 0.696, 23.549], [6.28, 5.944, 23.552], [6.429, 4.24, 19.858], [4.795, 8.514, 18.398], [1.115, 10.463, 16.359], [2.775, 0.694, 23.552], [2.667, 4.301, 19.9], [8.029, 5.623, 21.736], [1.032, 8.345, 21.535], [6.277, 3.137, 23.503], [9.778, 4.508, 22.033], [9.873, 10.119, 12.71], [8.158, 3.407, 14.758], [3.158, 4.988, 14.688], [4.551, 5.841, 18.573], [6.334, 3.039, 16.146], [3.187, 1.243, 14.125], [4.301, 3.502, 17.297], [6.031, 8.502, 15.535], [3.395, 5.2, 12.119], [9.67, 10.923, 16.317], [8.015, 3.828, 11.454], [6.75, 5.446, 16.823], [1.298, 8.649, 17.135], [2.713, 7.702, 14.808], [3.372, 5.142, 16.736], [4.819, 6.813, 13.592], [5.005, 1.564, 14.763], [7.676, 8.701, 10.127], [7.345, 4.28, 13.258], [9.836, 3.27, 16.354], [5.224, 10.326, 15.768], [9.93, 7.405, 16.421]]}, "run_times": ["melt and quench of 2 cells with the learned potential PET-MAD, 64 runs (164 atoms): 2,916 to 5,098 s each on 4 vCPUs (AMD EPYC, Intel Xeon).", "r²SCAN relaxation, 128 runs (164 atoms): 119 to 1,020 s each on 16 vCPUs (AMD EPYC, Intel Xeon).", "HSE06 single point, 2 runs (164 atoms): 821 to 843 s each on 16 vCPUs (Intel Xeon)."]}